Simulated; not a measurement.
{"formula": "Ga4O3(BO3)2", "space_group": "C2/m", "property": "refractive index and optical absorption", "method": {"name": "r²SCAN by independent particles, moved to HSE06's gap, without excitons, local fields, phonons or spin–orbit coupling", "program": "dft", "known_error": "In our tests on 54 crystals with direct gaps over 1.2 eV, it missed the refractive index measured below the gap by 3% on average, while Abbe numbers were about a quarter too high, and absorption near the edge was often only half the measured."}, "notes": ["The remaining notes are on the crystal's structure and ground state.", "The gap in r²SCAN is typically 20 to 30% too narrow, by our tests."], "values": {"refractive_index_at_long_wavelengths": 1.67, "electronic_permittivity": 2.79, "refractive_index_at_589_nm": 1.69, "refractive_index_at_589_nm_by_polarisation": {"at 14° from a": 1.66, "at 58° from c": 1.68, "along b": 1.72}, "birefringence_at_long_wavelengths": 0.061, "birefringence_at_589_nm": 0.063, "abbe_number": 60, "onset_of_direct_absorption_at_1_per_μm_eV": 5.76, "onset_above_band_gap_eV": 0.44, "onset_of_direct_absorption_at_10_per_μm_eV": 6.89, "direct_absorption_at_589_nm_per_μm": 0, "efficiency_of_an_ideal_solar_cell_0.5_μm_thick_by_direct_absorption_percent": 0.0}, "structure": {"cell": {"a": 15.751, "b": 5.639, "c": 11.114, "beta": 133.93}, "sites": [["Ga", "4e", 0.25, 0.25, 0], ["Ga", "4f", 0.25, 0.25, 0.5], ["Ga", "4i", 0.0034, 0, 0.2655], ["Ga", "4i", 0.1314, 0, 0.1353], ["B", "4i", 0.2901, 0, 0.79], ["B", "4i", 0.4971, 0, 0.2983], ["O", "4i", 0.0038, 0, 0.9008], ["O", "4i", 0.1558, 0, 0.8711], ["O", "4i", 0.211, 0, 0.3665], ["O", "4i", 0.2737, 0, 0.6497], ["O", "4i", 0.3762, 0, 0.1646], ["O", "8j", 0.0629, 0.291, 0.3708], ["O", "8j", 0.2004, 0.2851, 0.1397]], "relaxed_in": "r²SCAN", "starting_structure": "a calculated one from the Alexandria database"}, "ground_state": {"method": "r²SCAN", "program": "dft", "energy_above_hull_meV_per_atom": 76, "magnetic_order": "none"}, "notes_on_the_results": {"notes": ["Every transition is moved up by 1.20 eV, which makes the least direct gap 5.32 eV, as in HSE06. That is also its band gap.", "The transition across r²SCAN's least direct gap, at Γ, is forbidden or nearly so: its Kane energy 2|p|²/m is under 0.01 eV. The first transition at that point whose mean Kane energy is 1 eV or more lies 1.08 eV higher.", "Direct absorption that is under 1 per μm, but can still matter in a thick piece, begins at the least direct gap of 5.32 eV.", "Some polarisation reaches 1 per μm at 5.64 eV, and at 6.12 eV all of them do, a spread of 0.48 eV. The first polarisation lies along c and the last along b, 90° apart.", "Up to 12 eV, the mean ε₂, smoothed by 0.1 eV, has a peak of 3.1 at 10.4 eV.", "The onsets share the error of HSE06's gap. In our tests on crystals other than halides to which it gave 4 to 6 eV, HSE06 missed 14 measured band gaps by 0.4 eV on average, nearly always too narrow, and 28 edges of absorption by as much, either way.", "The remaining notes are on the crystal's structure and ground state.", "Another structure of this formula, one from the Materials Project in space group Cm, lies 45 meV per atom below the crystal."]}, "run_times": {"this_property": ["HSE06 single point with band energies (30 atoms, 24 k-points, bands at 3 k-points): 38 s on 16 vCPUs (Intel Xeon).", "r²SCAN single point with independent-particle optics (30 atoms, 45 k-points, 193 bands, k·p interpolation between the k-points): 1.8 min on 4 vCPUs (AMD EPYC).", "r²SCAN single point with independent-particle optics (30 atoms, 45 k-points, 1 k-point for the optics, 49 empty bands): 35 s on 4 vCPUs (AMD EPYC).", "Together these used 20 vCPU-minutes."]}}